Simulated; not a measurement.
{"formula": "Ba3Ga3As5", "space_group": "R-3c", "property": "electric field gradients and quadrupole couplings", "method": {"name": "r²SCAN+rVV10", "program": "dft", "known_error": "In our tests on 74 crystals, 83 quadrupole couplings of various elements lay typically 10% from the measured ones, and within 25% four times in five, though small ones can be far off."}, "notes": ["The gradients are for atoms at rest. Vzz is the tensor's principal value of largest size. A coupling is the size of eQVzz/h, for the isotope's tabulated quadrupole moment Q (Stone, IAEA, INDC(NDS)-0833, 2021). A site's number counts its element's sites in the structure's order.", "The remaining notes are on the crystal's structure and ground state.", "The gap in r²SCAN+rVV10 is typically 20 to 30% too narrow, by our tests."], "values": {"sites": {"Ba1": {"Vzz_1e21_V_per_m2": -2.61, "asymmetry": 0.0, "isotope": "137Ba", "quadrupole_coupling_size_MHz": 14.9, "highest_NQR_line_MHz": 7.45}, "Ba2": {"Vzz_1e21_V_per_m2": 6.27, "asymmetry": 0.0, "isotope": "137Ba", "quadrupole_coupling_size_MHz": 35.8, "highest_NQR_line_MHz": 17.9}, "Ba3": {"Vzz_1e21_V_per_m2": -6.96, "asymmetry": 0.57, "isotope": "137Ba", "quadrupole_coupling_size_MHz": 39.7, "highest_NQR_line_MHz": 20.9}, "Ga1": {"Vzz_1e21_V_per_m2": 2.38, "asymmetry": 0.14, "isotope": "69Ga", "quadrupole_coupling_size_MHz": 9.83, "highest_NQR_line_MHz": 4.93}, "Ga2": {"Vzz_1e21_V_per_m2": 5.73, "asymmetry": 0.53, "isotope": "69Ga", "quadrupole_coupling_size_MHz": 23.7, "highest_NQR_line_MHz": 12.4}, "As1": {"Vzz_1e21_V_per_m2": -16.4, "asymmetry": 0.41, "Vzz_axis": "at 86° to its shortest bond (to Ga)", "isotope": "75As", "quadrupole_coupling_size_MHz": 123, "highest_NQR_line_MHz": 63.4}, "As2": {"Vzz_1e21_V_per_m2": -14.0, "asymmetry": 0.3, "Vzz_axis": "at 89° to its shortest bond (to Ga)", "isotope": "75As", "quadrupole_coupling_size_MHz": 105, "highest_NQR_line_MHz": 53.4}, "As3": {"Vzz_1e21_V_per_m2": -7.2, "asymmetry": 0.47, "Vzz_axis": "at 40° to its shortest bond (to Ga)", "isotope": "75As", "quadrupole_coupling_size_MHz": 54.1, "highest_NQR_line_MHz": 28.0}}}, "structure": {"cell": {"a": 14.983, "c": 29.565}, "sites": [["Ba", "6a", 0, 0, 0.25], ["Ba", "12c", 0, 0, 0.1025], ["Ba", "36f", 0.0245, 0.4664, 0.3296], ["Ga", "18e", 0.2721, 0, 0.25], ["Ga", "36f", 0.0353, 0.4747, 0.0496], ["As", "18e", 0.6211, 0, 0.25], ["As", "36f", 0.0386, 0.2218, 0.9314], ["As", "36f", 0.0658, 0.1997, 0.3111]], "relaxed_in": "r²SCAN+rVV10", "starting_structure": "a guess, made by putting other elements into another crystal's structure, and relaxing or resizing it with learned potentials"}, "ground_state": {"method": "r²SCAN+rVV10", "program": "dft", "energy_above_hull_meV_per_atom": 10, "magnetic_order": "none"}, "notes_on_the_results": {"notes": ["By Löwdin's projections, As1's p orbital along the axis of Vzz holds 1.46 electrons, and the two across it 1.18 each on average; As2's p orbital along the axis of Vzz holds 1.44 electrons, and the two across it 1.21 each on average; As3's p orbital along the axis of Vzz holds 1.33 electrons, and the two across it 1.23 each on average. These counts move charge from anions to cations, so they compare only between sites with like neighbours, and to about 0.03 electron. In our tests such counts followed large changes of a gradient, but not always those of about 10%."]}, "run_times": {"this_property": ["r²SCAN+rVV10 single point with electric field gradients (66 atoms, 3×3×3 k-mesh): 2.1 min on 16 vCPUs (Intel Xeon).", "r²SCAN+rVV10 single point (66 atoms, 3×3×3 k-mesh): 2.8 min on 16 vCPUs (Intel Xeon).", "Together these used 77 vCPU-minutes."]}}